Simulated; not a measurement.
{"formula": "ZnGeF6", "space_group": "R-3", "property": "refractive index and optical absorption", "method": {"name": "r²SCAN by independent particles, moved to HSE06's gap, without excitons, local fields, phonons or spin–orbit coupling", "program": "dft", "known_error": "In our tests on 54 crystals with direct gaps over 1.2 eV, it missed the refractive index measured below the gap by 3% on average, while Abbe numbers were about a quarter too high, and absorption near the edge was often only half the measured."}, "notes": ["The onsets rest on HSE06's gap, which is too narrow in such halides, and leave out excitons, which lower a real edge and so take back part of that error. In our tests on five, that gap lay from 1.5 eV under the measured edge of absorption to 0.3 above it.", "The remaining notes are on the crystal's structure and ground state.", "The gap of a halide in r²SCAN is typically 25 to 35% too narrow, by our tests."], "values": {"refractive_index_at_long_wavelengths": 1.46, "electronic_permittivity": 2.13, "refractive_index_at_589_nm": 1.47, "birefringence_at_long_wavelengths": 0.001, "birefringence_at_589_nm": 0.001, "abbe_number": 97, "onset_of_direct_absorption_at_1_per_μm_eV": 7.87, "onset_above_band_gap_eV": 0.6, "onset_of_direct_absorption_at_10_per_μm_eV": 8.51, "direct_absorption_at_589_nm_per_μm": 0, "efficiency_of_an_ideal_solar_cell_0.5_μm_thick_by_direct_absorption_percent": 0.0}, "structure": {"cell": {"a": 4.96, "c": 13.279}, "sites": [["Zn", "3a", 0, 0, 0], ["Ge", "3b", 0, 0, 0.5], ["F", "18f", 0.0226, 0.3869, 0.2451]], "relaxed_in": "r²SCAN", "starting_structure": "a calculated one, made by putting other elements into a structure from the Materials Project or the Crystallography Open Database and relaxing it with the learned potential PET-OMat"}, "ground_state": {"method": "r²SCAN", "program": "dft", "energy_above_hull_meV_per_atom": 0, "magnetic_order": "none"}, "notes_on_the_results": {"notes": ["Every transition is moved up by 1.78 eV, which makes the least direct gap 7.31 eV, as in HSE06. The band gap in HSE06 is 7.27 eV, and without phonons nothing is absorbed between the two.", "The transition across r²SCAN's least direct gap, at Γ, is forbidden or nearly so: its Kane energy 2|p|²/m is under 0.01 eV. The first transition at that point whose mean Kane energy is 1 eV or more lies 0.89 eV higher.", "Direct absorption that is under 1 per μm, but can still matter in a thick piece, begins at the least direct gap of 7.31 eV.", "The polarisations' onsets lie close together: their spread, from where one reaches 1 per μm to where all do, is 0.01 eV.", "Up to 14 eV, the mean ε₂, smoothed, has peaks of 1.3 at 10.0 eV, 0.94 at 11.7 eV and 0.95 at 12.5 eV."]}, "run_times": {"this_property": ["HSE06 single point (8 atoms, 4×4×4 k-mesh): 8 s on 16 vCPUs (AMD EPYC).", "r²SCAN single point with independent-particle optics, 2 runs (8 atoms, 6×6×6 k-mesh): 8 s (1 k-point for the optics, 16 empty bands) and 2.9 min (24 empty bands) on 4 vCPUs (AMD EPYC).", "Together these used 14 vCPU-minutes."]}}